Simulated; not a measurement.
{"series": "The resistivity of Zn in place of an atom in conductors for wiring (those whose own defects typically add over 60 µΩ·cm per at.%)", "what_changes": "the conductor, and the site in a compound", "about": "These values are gathered from the members' own records, and the series may have further members that aren't given here. A pair of members is compared in the methods that have both. The methods disagree on it if two put it in opposite orders, each by more than any stated margin, and it's otherwise too close to tell if one is within that margin. Signs are counted likewise. A percentage is null where the mean size is within the margin. Agreement between methods doesn't show that they're right.", "quantities": [{"quantity": "the added resistivity in the dilute limit, in µΩ·cm per at.%, as a mean over directions", "methods_and_checks": ["The cold residual resistivity of a lone relaxed defect, by plane-wave PAW DFT, with no spin–orbit coupling. This method passed its lab check on elemental metals. The main method differed from the measured residual resistivities of 67 solutes and vacancies, in 12 elemental metals, by 30% on average, where our limit for passing is 35%. The 6 vacancies were off by a factor of 1.6 on average (5 too high), and the 12 solutes in cobalt by a factor of 1.6 on average (11 too low). The worst was a magnetic solute, too low by a factor of 4.9 in r²SCAN, but within a quarter in three other functionals. The main method differed from 6 less certain values, among them Ru's only two, by a factor of 2.3 on average. We found no measurement for Rh, Ir or a compound."], "members": [{"member": "CoSi: Zn on the Co site", "note": "Its final runs have a smearing of 0.03 eV, in place of our usual 0.1, unless this note says otherwise. Defects add very much in this crystal, as they do in semimetals. The value is only the slope at vanishing concentration, with the pure, cold crystal's Fermi level. A whole at.% would shift and blur the bands, and may add far less, as it may at room temperature. The small cell's value is 90% higher, so the large one's may not have converged. Its r²SCAN energy of formation is about 0.3 eV lower than in the small cell, and so may not have converged. In r²SCAN, PBEsol, RPBE and LAK the program warns that the defect's disturbance fills the supercell.", "r²SCAN": 774.0, "PBEsol": 647.0, "RPBE": 624.0, "LAK": 932.0}, {"member": "CoSi: Zn on the Si site", "note": "Its final runs have a smearing of 0.03 eV, in place of our usual 0.1, unless this note says otherwise. Defects add very much in this crystal, as they do in semimetals. The value is only the slope at vanishing concentration, with the pure, cold crystal's Fermi level. A whole at.% would shift and blur the bands, and may add far less, as it may at room temperature. The small cell's value is 17% higher, so the large one's may not have converged.", "r²SCAN": 210.0, "PBEsol": 164.0, "RPBE": 169.0, "LAK": 302.0}, {"member": "MoSi2: Zn on the Mo site", "note": "Defects add very much in this crystal, as they do in semimetals. The value is only the slope at vanishing concentration, with the pure, cold crystal's Fermi level. A whole at.% would shift and blur the bands, and may add far less, as it may at room temperature. The small cell's value is 23% higher, so the large one's may not have converged. In r²SCAN, PBEsol, RPBE and LAK the program warns that the defect's disturbance fills the supercell.", "r²SCAN": 150.0, "PBEsol": 140.0, "RPBE": 142.0, "LAK": 160.0}, {"member": "MoSi2: Zn on the Si site", "note": "Defects add very much in this crystal, as they do in semimetals. The value is only the slope at vanishing concentration, with the pure, cold crystal's Fermi level. A whole at.% would shift and blur the bands, and may add far less, as it may at room temperature. The small cell's value is 77% higher, so the large one's may not have converged. In r²SCAN, PBEsol, RPBE and LAK the program warns that the defect's disturbance fills the supercell.", "r²SCAN": 51.4, "PBEsol": 37.8, "RPBE": 42.4, "LAK": 72.8}], "agreement": {"margin": 0.1, "all methods": {"on_each_member's_sign": {"agree": 4, "disagree": 0}, "on_each_pair's_order": {"agree": 6, "disagree": 0}}, "PBEsol against r²SCAN": {"on_each_member's_sign": {"agree": 4, "disagree": 0}, "on_each_pair's_order": {"agree": 6, "disagree": 0}, "mean_difference": -49.1, "mean_absolute_difference_as_percent_of_the_mean_size": 16.6, "mean_absolute_difference_in_changes_between_members_as_percent_of_their_mean_size": 17.2}, "RPBE against r²SCAN": {"on_each_member's_sign": {"agree": 4, "disagree": 0}, "on_each_pair's_order": {"agree": 6, "disagree": 0}, "mean_difference": -52.0, "mean_absolute_difference_as_percent_of_the_mean_size": 17.5, "mean_absolute_difference_in_changes_between_members_as_percent_of_their_mean_size": 20.6}, "LAK against r²SCAN": {"on_each_member's_sign": {"agree": 4, "disagree": 0}, "on_each_pair's_order": {"agree": 6, "disagree": 0}, "mean_difference": 70.3, "mean_absolute_difference_as_percent_of_the_mean_size": 23.7, "mean_absolute_difference_in_changes_between_members_as_percent_of_their_mean_size": 23.1}}}]}